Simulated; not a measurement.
{"formula": "Mg2TiTa2N6", "space_group": "C2/m", "property": "elastic stiffness", "method": {"name": "r²SCAN, from the stresses under strains of about 1% with the atoms relaxed, at 0 K", "program": "dft", "known_error": "In our tests of r²SCAN on semiconductors and insulators without moments, the bulk modulus was typically 6% from the measured one (167 crystals), and the shear modulus 4%, mostly too high (57)."}, "notes": ["The constants are the independent ones, in Voigt's notation, with x along a and y in the plane of a and b.", "The first three moduli are a polycrystal's, as Hill's means of Reuss's and Voigt's bounds, and they give the sound speeds and the Debye temperature. The hydrostatic bulk modulus is a single crystal's, in the limit of zero pressure. The minimum conductivity is Cahill's estimate of what vibrations alone would carry in the same solid fully disordered, at high temperature, and isn't the crystal's.", "An elastically stable crystal can still have unstable vibrations.", "The values leave out spin–orbit coupling."], "caution": "Some of these results are doubtful; see the notes after them.", "values": {"bulk_modulus_GPa": 184, "shear_modulus_GPa": 107, "young_modulus_GPa": 268, "poisson_ratio": 0.26, "elastically_stable": true, "elastic_constants_GPa": {"C11": 506, "C12": 99.2, "C13": 64.7, "C22": 459, "C23": 55.8, "C33": 302, "C44": 32.8, "C55": 88.5, "C66": 183, "C15": 7.7, "C25": -18.7, "C35": -6.1, "C46": -14.0}, "density_g_per_cm3": 7.31, "hydrostatic_bulk_modulus_GPa": 177, "bulk_modulus_bounds_GPa": [177, 190], "shear_modulus_bounds_GPa": [82.5, 131], "universal_anisotropy_index": 3.0, "bulk_over_shear_modulus": 1.72, "young_moduli_along_x_y_z_GPa": [474, 429, 289], "linear_compressibilities_along_x_y_z_per_TPa": [1.31, 1.58, 2.75], "longitudinal_sound_speed_km_per_s": 6.67, "transverse_sound_speed_km_per_s": 3.82, "mean_sound_speed_km_per_s": 4.24, "debye_temperature_K": 565, "minimum_lattice_thermal_conductivity_W_per_m_K": 1.6}, "structure": {"cell": {"a": 5.28, "b": 9.208, "c": 5.334, "beta": 108.17}, "sites": [["Mg", "4g", 0, 0.1656, 0], ["Ti", "2c", 0, 0, 0.5], ["Ta", "4h", 0, 0.3355, 0.5], ["N", "4i", 0.2496, 0, 0.2834], ["N", "8j", 0.2324, 0.1732, 0.7223]], "relaxed_in": "r²SCAN", "starting_structure": "a calculated one from the Alexandria database"}, "ground_state": {"method": "r²SCAN", "program": "dft", "energy_above_hull_meV_per_atom": 79, "magnetic_order": "none"}, "notes_on_the_results": {"notes": ["The crystal is so anisotropic that its polycrystal's shear modulus, and what follows from that, is only a rough guide.", "The remaining notes are on the crystal's structure and ground state.", "At its size, the gap in r²SCAN is typically 20 to 40% too narrow, by our tests, and can be under half the real one."]}, "run_times": {"this_property": ["r²SCAN relaxation in a fixed cell for the elastic constants, 9 runs (11 atoms, 160 k-points): from 4 s (2 steps) to 25 s (5 steps) on 16 vCPUs, summing to 2.2 min."]}}